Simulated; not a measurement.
{"formula": "Zr2Si2TeS", "space_group": "P4mm", "property": "orbital make-up of the electronic states", "method": {"name": "r²SCAN, with Löwdin's projections of the states", "program": "our DFT code", "known_error": "In our tests on 61 crystals, our DFT code and VASP agreed within 0.05 eV on a centre and 1 point on a share nine times in ten, but another choice of orbitals often changes a share by 10 to 60% of itself, and typically moves a centre by 0.1 eV, or by 0.3 for an early metal's d and 0.7 for a metal's p."}, "notes": ["Our DFT code projects the states on free atoms' orbitals, made orthogonal by Löwdin's method, and our own script averages over energy, so counts and shares are approximate.", "A shell's centre is the mean energy of the middle 80% of its filled states, over all its element's atoms, and its marks are the means around their 10% and 90% points. Its count includes its share of the bonds, so a formally empty shell has one too.", "Energies are from the Fermi level, and states are counted down to −17 eV. A shell may have gaps between its marks, so its centre is a mean and needn't be a level. Weight in a distant band can pull a mark far out, and the centre too.", "Densities of states are of both spins, and are converged to about 5%, except beside narrow peaks and in dips. Those at the Fermi level are averaged over about 0.1 eV, so beside a steep edge they take in its tail.", "The rest of the states lies in shells that aren't named, such as most elements' outer s, or in no orbital, as between the atoms. Most metals' empty p shells aren't projected on, so their neighbours' counts and shares take in part of that weight.", "These states are calculated without spin–orbit coupling, which would split Te 5p."], "values": {"filled_shells": {"Zr 4d": {"electrons_per_atom": 3.1, "centre_eV": -3.02, "lower_mark_eV": null, "upper_mark_eV": -1.0}, "Si 3p": {"electrons_per_atom": 2.8, "centre_eV": null, "lower_mark_eV": null, "upper_mark_eV": -1.3}, "Te 5s": {"electrons_per_atom": 1.7, "centre_eV": -11.64, "lower_mark_eV": -12.4, "upper_mark_eV": -8.7}, "Te 5p": {"electrons_per_atom": 4.3, "centre_eV": -3.23, "lower_mark_eV": -5.3, "upper_mark_eV": -1.4}, "S 3p": {"electrons_per_atom": 4.6, "centre_eV": -3.99, "lower_mark_eV": -5.6, "upper_mark_eV": -1.8}}, "states_at_the_fermi_level_per_eV_per_atom": 0.12, "mean_states_per_eV_per_atom_in_ranges_from_the_fermi_level": {"−1.5 to 0 eV": 0.33, "−0.3 to 0 eV": 0.11, "0 to 0.3 eV": 0.11, "0 to 1.5 eV": 0.36}, "shares_at_the_fermi_level_percent": {"Zr 4d": 58, "Si 3p": 24, "S 3p": 6, "Te 5p": 6, "the rest": 6}, "states_at_the_fermi_level_per_eV_per_atom_of_its_element": {"Zr 4d": 0.2, "Si 3p": 0.084, "Te 5s": 0.002, "Te 5p": 0.041, "S 3p": 0.042}}, "structure": {"cell": {"a": 3.589, "c": 9.279}, "sites": [["Zr", "1a", 0, 0, 0], ["Zr", "1b", 0.5, 0.5, 0.4658], ["Si", "2c", 0.5, 0, 0.236], ["Te", "1a", 0, 0, 0.6211], ["S", "1b", 0.5, 0.5, 0.907]], "relaxed_in": "r²SCAN", "starting_structure": "a calculated one from the Open Quantum Materials Database"}, "ground_state": {"method": "r²SCAN", "program": "our DFT code", "energy_above_hull_meV_per_atom": 35, "magnetic_order": "none"}, "notes_on_the_results": {"notes": ["Part of Si 3p lies far down, among the s bands, which pull its lower mark down to −8.8 eV, and can pull its centre too, which comes out at −3.72 eV, so neither is given as a value.", "Part of Zr 4d lies far down, among the s bands, which pull its lower mark down to −7.9 eV, so that isn't given as a value.", "Within 1.5 eV of the Fermi level the density of states, per eV and atom and averaged over about 0.1 eV, is highest (0.72) at the lower end of that range. Within 1.5 eV of the Fermi level it is lowest (0.10) at +0.10 eV."]}, "run_times": {"this_property": ["Our DFT code, r²SCAN single point with density of states (6 atoms, 400 k-points, 2,268-point k-mesh for the density of states): 36 s on 4 vCPUs (AMD EPYC)."]}}